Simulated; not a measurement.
{"formula": "Ca3RuIn3Sn2", "space_group": "P-62m", "property": "orbital make-up of the electronic states", "method": {"name": "r²SCAN, with Löwdin's projections of the states", "program": "our DFT code", "known_error": "In our tests on 61 crystals, our DFT code and VASP agreed within 0.05 eV on a centre and 1 point on a share nine times in ten, but another choice of orbitals often changes a share by 10 to 60% of itself, and typically moves a centre by 0.1 eV, or by 0.3 for an early metal's d and 0.7 for a metal's p."}, "notes": ["Our DFT code projects the states on free atoms' orbitals, made orthogonal by Löwdin's method, and our own script averages over energy, so counts and shares are approximate.", "A shell's centre is the mean energy of the middle 80% of its filled states, over all its element's atoms, and its marks are the means around their 10% and 90% points. Its count includes its share of the bonds, so a formally empty shell has one too.", "Energies are from the Fermi level, and states are counted down to −12 eV, or −17 for In 5s, In 5p, Sn 5s and Sn 5p. A shell may have gaps between its marks, so its centre is a mean and needn't be a level. Weight in a distant band can pull a mark far out, and the centre too.", "Densities of states are of both spins, and are converged to about 5%, except beside narrow peaks and in dips. Those at the Fermi level are averaged over about 0.1 eV, so beside a steep edge they take in its tail.", "The rest of the states lies in shells that aren't named, such as most elements' outer s, or in no orbital, as between the atoms. Most metals' empty p shells aren't projected on, so their neighbours' counts and shares take in part of that weight.", "The empty d shell of Ca is projected on for the shares, and not for the counts.", "The d shell of Ca is wide enough to take in part of the neighbours' states, so its weight at the Fermi level can be too high.", "These states are calculated without spin–orbit coupling, which would split In 5p and Sn 5p.", "The remaining notes are on the crystal's structure and ground state.", "The magnetic orders were compared without spin–orbit coupling, which is strong on Ru, and can change which is lowest."], "caution": "The crystal's structure or ground state is in some doubt; see the notes after the results.", "structure": {"cell": {"a": 7.8, "c": 4.302}, "sites": [["Ca", "3f", 0.3948, 0, 0], ["Ru", "1a", 0, 0, 0], ["In", "3g", 0.7658, 0, 0.5], ["Sn", "2d", "1/3", "2/3", 0.5]], "relaxed_in": "r²SCAN", "starting_structure": "a calculated one from the Alexandria database"}, "values": {"filled_shells": {"Ru 4d": {"electrons_per_atom": 7.7, "centre_eV": -1.35, "lower_mark_eV": -2.9, "upper_mark_eV": -0.5}, "In 5s": {"electrons_per_atom": 1.2, "centre_eV": -5.56, "lower_mark_eV": -8.2, "upper_mark_eV": -2.0}, "In 5p": {"electrons_per_atom": 2.2, "centre_eV": -2.72, "lower_mark_eV": -7.0, "upper_mark_eV": -0.6}, "Sn 5s": {"electrons_per_atom": 1.5, "centre_eV": -7.26, "lower_mark_eV": -8.6, "upper_mark_eV": -3.4}, "Sn 5p": {"electrons_per_atom": 3.5, "centre_eV": -1.94, "lower_mark_eV": -5.0, "upper_mark_eV": -0.4}}, "states_at_the_fermi_level_per_eV_per_atom": 0.64, "mean_states_per_eV_per_atom_in_ranges_from_the_fermi_level": {"−1.5 to 0 eV": 0.8, "−0.3 to 0 eV": 0.65, "0 to 0.3 eV": 0.73, "0 to 1.5 eV": 0.36}, "shares_at_the_fermi_level_percent": {"Sn 5p": 30, "Ca 3d": 20, "In 5p": 20, "Ru 4d": 20, "In 5s": 4, "Sn 5s": 1, "the rest": 6}, "states_at_the_fermi_level_per_eV_per_atom_of_its_element": {"Ca 3d": 0.39, "Ru 4d": 1.16, "In 5s": 0.07, "In 5p": 0.39, "Sn 5s": 0.017, "Sn 5p": 0.85}}, "ground_state": {"method": "r²SCAN", "program": "our DFT code", "energy_above_hull_meV_per_atom": 98, "magnetic_order": "antiferromagnetic", "kind_of_order_is_decided_in_this_method": false}, "notes_on_the_results": {"notes": ["Within 1.5 eV of the Fermi level the density of states, per eV and atom and averaged over about 0.1 eV, is highest (1.19) at the lower end of that range. Within 1.5 eV of the Fermi level it is lowest (0.12) at +0.70 eV.", "The remaining notes are on the crystal's structure and ground state.", "The magnetic order is undecided, since the lowest states are too close to rank with confidence. DFT often gives a metal weak moments that the real one lacks, so this one's may not be real."]}, "run_times": {"this_property": ["Our DFT code, r²SCAN single point with density of states, 2 runs (18 atoms, 120 k-points, 675-point k-mesh for the density of states, spin-polarised): 2.5 min each on 16 vCPUs (AMD EPYC).", "Of these, the runs added for the analysis of the shells (methods run: r²SCAN) used 40 vCPU-minutes.", "Of these, the runs added for the analysis of the Fermi level (methods run: r²SCAN) used 39 vCPU-minutes.", "A calculation may also rest on runs that weren't added for it."]}}